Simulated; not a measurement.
{"formula": "C8H16Au2N8Zn", "space_group": "C2/m", "property": "orbital make-up of the electronic states", "method": {"name": "r²SCAN+rVV10, with Löwdin's projections of the states", "program": "our DFT code", "known_error": "In our tests on 61 crystals, our DFT code and VASP agreed within 0.05 eV on a centre and 1 point on a share nine times in ten, but another choice of orbitals often changes a share by 10 to 60% of itself, and typically moves a centre by 0.1 eV, or by 0.3 for an early metal's d and 0.7 for a metal's p."}, "notes": ["Our DFT code projects the states on free atoms' orbitals, made orthogonal by Löwdin's method, and our own script averages over energy, so counts and shares are approximate.", "A shell's centre is the mean energy of the middle 80% of its filled states, over all its element's atoms, and its marks are the means around their 10% and 90% points. Its count includes its share of the bonds, so a formally empty shell has one too.", "What a shell has below the lowest energy that is counted, as in the 2s bands of N, O and F, is left out, so its count can be short.", "In our tests against measurement (in arXiv:1505.05245 and arXiv:2007.11150), r²SCAN put the d states of Zn and Cd 1.6 to 3.2 eV too high.", "Energies are from the valence-band top, and states are counted down to −12 eV, or −17 for Zn 3d. A shell may have gaps between its marks, so its centre is a mean and needn't be a level. Weight in a distant band can pull a mark far out, and the centre too.", "The shares of the highest filled and the lowest empty state are means over any states that are degenerate with them. Those within 0.3 eV can differ, since a flatter band nearby can outweigh that state.", "These states are calculated without spin–orbit coupling, which would split Au 5d.", "The remaining notes are on the crystal's structure and ground state.", "The gap in r²SCAN+rVV10 is typically 20 to 30% too narrow, by our tests.", "With spin–orbit coupling a gap in r²SCAN+rVV10 is usually too narrow, so it needn't be nearer the real one than the gap without."], "caution": "Some of these results are doubtful; see the notes after them.", "values": {"filled_shells": {"Zn 3d": {"electrons_per_atom": 10.0, "centre_eV": -4.77, "lower_mark_eV": -5.9, "upper_mark_eV": -3.2}, "Au 5d": {"electrons_per_atom": 9.5, "centre_eV": -3.46, "lower_mark_eV": -6.2, "upper_mark_eV": -2.2}, "C 2p": {"electrons_per_atom": 2.7, "centre_eV": -4.94, "lower_mark_eV": -8.5, "upper_mark_eV": -2.8}, "N 2p": {"electrons_per_atom": 3.9, "centre_eV": -4.59, "lower_mark_eV": -8.1, "upper_mark_eV": -1.9}, "H 1s": {"electrons_per_atom": 0.6, "centre_eV": -6.11, "lower_mark_eV": -9.8, "upper_mark_eV": -2.9}}, "shares_within_0.3_eV_of_the_valence_band_top_percent": {"Au 5d": 50, "C 2p": 8, "N 2p": 7, "Zn 3d": 1, "H 1s": 1, "the rest": 34}, "shares_within_0.3_eV_of_the_conduction_band_bottom_percent": {"N 2p": 29, "C 2p": 26, "H 1s": 4, "Au 5d": 1, "the rest": 40}, "shares_of_the_highest_filled_state_percent": {"Au 5d": 51, "C 2p": 9, "N 2p": 5, "Zn 3d": 1, "the rest": 34}, "shares_of_the_lowest_empty_state_percent": {"N 2p": 28, "C 2p": 25, "H 1s": 6, "the rest": 40}}, "structure": {"cell": {"a": 10.383, "b": 13.021, "c": 6.194, "beta": 121.41}, "sites": [["Zn", "2a", 0, 0, 0], ["Au", "2b", 0, 0.5, 0], ["Au", "2d", 0, 0.5, 0.5], ["C", "4h", 0, 0.3479, 0.5], ["C", "4i", 0.2842, 0, 0.8949], ["C", "8j", 0.0847, 0.2156, 0.0929], ["N", "4h", 0, 0.2587, 0.5], ["N", "4i", 0.1615, 0, 0.8541], ["N", "8j", 0.1234, 0.1226, 0.2502], ["H", "8j", 0.0913, 0.1328, 0.3788], ["H", "8j", 0.119, 0.2859, 0.206], ["H", "8j", 0.1433, 0.2122, -0.0107], ["H", "8j", 0.2368, 0.1114, 0.3484]], "relaxed_in": "r²SCAN+rVV10", "starting_structure": "a measured one from the Crystallography Open Database"}, "ground_state": {"method": "r²SCAN+rVV10", "program": "our DFT code", "energy_above_hull_meV_per_atom": 156, "magnetic_order": "none"}, "notes_on_the_results": {"notes": ["The rest of the states lies in shells that aren't named, such as most elements' outer s, or in no orbital, as between the atoms. At the conduction-band bottom it is so large that the named shells are a poor description. Most metals' empty p shells aren't projected on, so their neighbours' counts and shares take in part of that weight.", "The remaining notes are on the crystal's structure and ground state.", "Its volume ends 7% smaller than in the measured structure from which it began. The calculation leaves out thermal and zero-point expansion."]}, "run_times": {"this_property": ["Our DFT code, r²SCAN+rVV10 single point with density of states (35 atoms, 80 k-points, 704-point k-mesh for the density of states): 61 s on 16 vCPUs (AMD EPYC)."]}}